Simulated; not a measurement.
{"formula": "Na2FeCl4", "space_group": "Pbam", "property": "refractive index and optical absorption", "method": {"name": "r²SCAN+U by independent particles, moved to HSE06's gap, without excitons, local fields, phonons or spin–orbit coupling", "program": "dft", "known_error": "We have no test on magnets, and in our tests on 54 other crystals with direct gaps over 1.2 eV, it missed the refractive index measured below the gap by 3% on average."}, "notes": ["In a magnet one shift for all transitions is crude, and those within an ion's own shell, which colour many such crystals, are missing.", "The onsets share the error of HSE06's gap. In our tests on 44 magnetic insulators of 3d metals, HSE06 missed the measured gap, mostly an edge of absorption, by 0.7 eV on average, and was usually too wide.", "Coordinates of k are in the reciprocal axes of the conventional cell.", "The remaining notes are on the crystal's structure and ground state.", "In our tests on five chlorides and bromides, the gap in r²SCAN with a U was up to 1.5 eV too narrow.", "r²SCAN+U can choose the wrong magnetic order, or give one to a crystal that really has none."], "caution": "Some of these results are doubtful; see the notes after them.", "structure": {"cell": {"a": 6.878, "b": 11.706, "c": 3.827}, "sites": [["Na", "4g", 0.0847, 0.3215, 0], ["Fe", "2b", 0, 0, 0.5], ["Cl", "4g", 0.2357, 0.0459, 0], ["Cl", "4h", 0.1209, 0.805, 0.5]], "relaxed_in": "r²SCAN+U (U = 2.5 eV on Fe)", "starting_structure": "a calculated one from the Materials Project"}, "values": {"refractive_index_at_long_wavelengths": 1.71, "electronic_permittivity": 2.94, "refractive_index_at_589_nm": 1.74, "refractive_index_at_589_nm_by_polarisation": {"along a": 1.73, "along b": 1.75, "along c": 1.75}, "birefringence_at_long_wavelengths": 0.017, "birefringence_at_589_nm": 0.02, "abbe_number": 37, "onset_of_direct_absorption_at_1_per_μm_eV": 4.24, "onset_above_band_gap_eV": 0.17, "onset_of_direct_absorption_at_10_per_μm_eV": 5.51, "direct_absorption_at_589_nm_per_μm": 0, "efficiency_of_an_ideal_solar_cell_0.5_μm_thick_by_direct_absorption_percent": 0.0}, "ground_state": {"method": "r²SCAN+U", "program": "dft", "energy_above_hull_meV_per_atom": 4, "magnetic_order": "antiferromagnetic"}, "notes_on_the_results": {"notes": ["Every transition is moved up by 0.57 eV, which makes the least direct gap 4.08 eV, as in HSE06. That is also its band gap, to within 0.02 eV.", "The transition across r²SCAN+U's least direct gap, at a point near k = (0.5, 0.5, 0.3), is forbidden or nearly so: its Kane energy 2|p|²/m is under 0.01 eV. No transition at that point up to 3.0 eV higher has a mean Kane energy of 1 eV.", "Some polarisation reaches 1 per μm at 4.22 eV, but from 4.41 to 4.81 eV none does, and only at 4.89 eV do they all. By axis, it is first reached at 4.89 eV along a, 4.82 eV along b and 4.22 eV along c. In between, the strongest absorption falls back to 0.00 per μm, at 4.60 eV.", "Up to 11 eV, the mean ε₂, smoothed by 0.1 eV, has peaks of 0.23 at 4.3 eV and 1.4 at 5.7 eV.", "A weaker band lies below the main absorption, and the onset at 1 per μm may be either's."]}, "run_times": {"this_property": ["HSE06 single point with band energies (14 atoms, 20 k-points, bands at 9 k-points, spin-polarised): 67 s on 16 vCPUs (Intel Xeon).", "r²SCAN+U single point with independent-particle optics (14 atoms, 120 k-points, 30-point k-mesh for the optics, 131 bands, k·p interpolation between the k-points, spin-polarised): 96 s on 16 vCPUs (Intel Xeon).", "r²SCAN+U single point with independent-particle optics (14 atoms, 120 k-points, 1 k-point for the optics, 41 empty bands, spin-polarised): 55 s on 16 vCPUs (Intel Xeon).", "Together these used 58 vCPU-minutes."]}}